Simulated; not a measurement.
{"formula": "Rb4SiS4", "space_group": "P4_2/nmc", "property": "Bader charges", "method": {"name": "r²SCAN+rVV10, with Bader's analysis of the density", "program": "our DFT code", "known_error": "In our tests on over 100 crystals, our DFT code's and VASP's mean charges of an element differed by 0.01 e in the median, and by about 0.3 e at most, in perchlorates, where our DFT code's match a calculation with all the electrons."}, "notes": ["A Bader charge is not an oxidation state: in a salt it's usually smaller, and in an alloy it also counts how the atoms share the space.", "Our own script averages the atoms' charges, and gives any maximum of the density on a bond between two like atoms of a non-metal or metalloid to those atoms.", "The remaining notes are on the crystal's structure and ground state.", "The gap in r²SCAN+rVV10 is typically 20 to 30% too narrow, by our tests."], "caution": "The crystal's structure or ground state is in some doubt; see the notes after the results.", "values": {"mean_charges_e": {"Rb": 0.81, "Si": 2.65, "S": -1.47}, "mean_basin_volumes_Å3": {"Rb": 29.4, "Si": 5.7, "S": 38.5}}, "structure": {"origin_choice": 2, "cell": {"a": 9.015, "c": 6.859}, "sites": [["Rb", "8g", 0.25, 0.0285, 0.5992], ["Si", "2a", 0.75, 0.25, 0.75], ["S", "8g", 0.25, 0.552, 0.0767]], "relaxed_in": "r²SCAN+rVV10", "starting_structure": "a calculated one from the Alexandria database"}, "ground_state": {"method": "r²SCAN+rVV10", "program": "our DFT code", "energy_above_hull_meV_per_atom": 20, "magnetic_order": "none"}, "notes_on_the_results": {"notes": ["The remaining notes are on the crystal's structure and ground state.", "The crystal lies 20 meV per atom above another structure of this formula, one built by analogy with a form of Rb₄SnS₄, in space group P-43n."]}, "run_times": {"this_property": ["Our DFT code, r²SCAN+rVV10 single point with Bader charges (18 atoms, 72 k-points): 27 s on 4 vCPUs (AMD EPYC)."]}}